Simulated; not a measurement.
{"formula": "CsHTe", "space_group": "Amm2", "property": "electric field gradients and quadrupole couplings", "method": {"name": "r²SCAN+rVV10", "program": "dft", "known_error": "In our tests on 74 crystals, 83 quadrupole couplings of various elements lay typically 10% from the measured ones, and within 25% four times in five, though small ones can be far off."}, "notes": ["The gradients are for atoms at rest. Vzz is the tensor's principal value of largest size. A coupling is the size of eQVzz/h, for the isotope's tabulated quadrupole moment Q (Stone, IAEA, INDC(NDS)-0833, 2021). A site's number counts its element's sites in the structure's order.", "Spin–orbit coupling is left out, which can move the gradients at and beside Te. In our tests it moved some heavy elements' by next to nothing, and Bi's in Bi₂Se₃ by over half.", "Our tests had no ²H.", "The remaining notes are on the crystal's structure and ground state.", "Without spin–orbit coupling, a narrow gap in r²SCAN+rVV10 of a compound of Sb, Te, Hg or Tl can be too wide as well as too narrow.", "With spin–orbit coupling a gap in r²SCAN+rVV10 is usually too narrow, so it needn't be nearer the real one than the gap without."], "values": {"sites": {"Cs1": {"Vzz_1e21_V_per_m2": 2.1, "asymmetry": 0.72, "Vzz_axis": "along a", "isotope": "133Cs", "quadrupole_coupling_size_MHz": 0.174, "highest_NQR_line_MHz": 0.035}, "Cs2": {"Vzz_1e21_V_per_m2": 1.7, "asymmetry": 0.11, "Vzz_axis": "along a (towards a neighbouring H)", "isotope": "133Cs", "quadrupole_coupling_size_MHz": 0.141, "highest_NQR_line_MHz": 0.03}, "H": {"Vzz_1e21_V_per_m2": 3.03, "asymmetry": 0.0, "isotope": "2H", "quadrupole_coupling_size_MHz": 0.21, "highest_NQR_line_MHz": 0.157}, "Te": {"Vzz_1e21_V_per_m2": 85.8, "asymmetry": 0.0}}}, "structure": {"cell": {"a": 6.466, "b": 6.083, "c": 10.614}, "sites": [["Cs", "2a", 0, 0, 0], ["Cs", "2b", 0.5, 0, 0.3346], ["H", "4d", 0, 0.0618, 0.3034], ["Te", "4c", 0.2826, 0, 0.6673]], "relaxed_in": "r²SCAN+rVV10", "starting_structure": "a calculated one from the Alexandria database"}, "ground_state": {"method": "r²SCAN+rVV10", "program": "dft", "energy_above_hull_meV_per_atom": 12, "magnetic_order": "none"}, "run_times": {"this_property": ["r²SCAN+rVV10 single point with electric field gradients (6 atoms, 180 k-points): 24 s on 4 vCPUs (Intel Xeon)."]}}